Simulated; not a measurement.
{"subject": "A step of wet etching: the Si–O bond of Si(OH)F₂–OH, attacked in water by H₂F₃⁻, with 3 further water molecules", "context": "The molecule can be a dissolved product of etching. The etchant is met in concentrated HF. Clusters and etchants are crossed systematically, so this needn't be a workable etch, and one step's rate isn't a film's etch rate.", "cluster_smiles": "O[Si:1](F)(F)[OH:2]", "etchant_smiles": "[F-:3].F.F", "numbered_atoms": "1 is the centre, 2 leaves it, and 3 or an atom like it attacks. Protons on N, O, S and halogens are free to move, so the names are of the starting forms.", "total_charge": -1, "method": {"search": "A learned potential (OrbMol-v2), with a correction for the solvent that we fitted to DFT, searched at random for the complexes, intermediates and saddles, with protons passing directly or by way of the other molecules. It kept only paths on which the named etchant breaks the named bond, though a water may bind the centre too, and which leave the cluster's other bonds whole. So an attack by another of the molecules, on another bond or on a capping group may be faster. Most of that search ran on a quicker network that we taught to copy the potential, which then refined the lowest. All structures are closed shells, so no path by way of radicals, or of the solid's own electrons and holes, was searched.", "structures_and_vibrations": "B3LYP-D4 in PySCF, in a C-PCM continuum of water with SMD's radii (but at least 2 Å for metals), then converged the lowest candidates, followed each saddle downhill to both its ends by relaxations in short steps, and gave the vibrations, by differences of its forces. Its basis is def2-SVP on H to F, and def2-TZVP on heavier atoms without the main groups' f functions, with diffuse functions on N, chalcogens and halogens. Every structure, vibration and energy here is from DFT or beyond. ", "energies": "Final energies are single points by PySCF, in the def2-TZVPD basis with density fitting, in SMD's continuum of water at 25 °C, with SMD18's radii for Br and I and at least 2 Å for each metal. Elements past Kr have def2's scalar-relativistic core potentials, and there is no other relativity, no spin–orbit coupling and no counterpoise correction. The second continuum is C-PCM, with 1.2 times the van der Waals radii (1.32 Å for H, and at least 2.4 Å for metals) and no surface tensions. The values in a vacuum are on the same structures. There most ions with two or more negative charges don't bind their last electrons, which only the basis holds in. CCSD(T) is a composite estimate of its basis limit in a vacuum, with ωB97M-V's solvation energy added: Hartree–Fock in quadruple zeta, MP2's correlation extrapolated from triple and quadruple zeta (both by PySCF), and Psi4's DLPNO-CCSD(T) less its local MP2 in triple zeta, with its normal cut-offs, but for a tight one on pairs and looser ones on triples. The bases are jun-cc-pV(n+d)Z for H, B to F and Al to Cl, cc-pwCVnZ for the d block, and aug-cc-pwCVnZ less its highest diffuse shell for the heavier p block, with core potentials from Cu on. The d block's outer cores and the heavier p block's d shells are correlated, and other cores are frozen. On 14 small reactions of ours, the local approximation was 0.014 eV (0.6% of their mean size) from canonical CCSD(T) on average, and at most 0.04 eV (3%), and bound every complex a little too weakly.", "charges_and_bond_orders": "Charges, Wiberg's bond orders (both in intrinsic atomic orbitals) and frontier levels are ωB97M-V's in SMD. Atoms are numbered by their lines in that point's own structure, and angles are in degrees.", "free_energies": "A free energy adds to each method's energy the zero-point and thermal terms of a rigid rotor and harmonic oscillator, with Grimme's free-rotor entropy for soft modes, at 1 mol/L. Each state is the lowest arrangement that was found for it, with no symmetry number or entropy of conformers, so values are for one bond. Changes of conformer and of hydrogen bonds, the moves of protons away from an intermediate's centre or within the reactants' and products' complexes, and a metal's uptake of water are all taken to be fast.", "barriers_and_rates": "The barrier is the largest rise in free energy along the path, from the separate reactants, their complex, or any intermediate that is reached before that rise's top. B3LYP-D4, with estimated thermal terms, judges which minima off the path are so reached. But where such a minimum seemed deep enough to raise the barrier, and its way in lay within about 30 kJ/mol of that top, ωB97M-V at 25 °C settles it for all methods. Every method's barrier is along the path that is lowest by ωB97M-V, which needn't be its own lowest. Rates are Eyring's, with no tunnelling or recrossing. The continuum is that of pure water at 25 °C at every temperature, which is a rough stand-in for a hot or concentrated bath, and its own entropy is counted in the energy. Bringing molecules together costs a gas's entropy here, so a barrier from the separate reactants probably grows too fast with temperature, by roughly 15 kJ/mol in 100 K, and these rates give no reliable activation energy."}, "known_errors": "These calculations missed their check against measurements, in every method. On 31 measured rates of molecules in water, ωB97M-V's barriers are 13 kJ/mol (17%) off on average, which is over a hundredfold in rate. It orders 49 of 53 clearly different pairs of molecules' rates rightly, but its differences are about as far off as the measured ones are large. Against 19 etch rates of Si, Ge and their compounds, each taken as one site's barrier, it's 27 kJ/mol (30%) off, and orders only 16 of 21 clear pairs rightly, so it doesn't predict selectivities. Its 22 activation energies are 30 kJ/mol (51%) too low on average. No molecule tested an oxidation, fluoride's attack on Si, or any bond of Si or Ge but Si–O, and nothing tested HfO₂, ZrO₂, a low-k film or any III–V compound but AlN. For Si–O bonds, ωB97M-V's barriers are 13 kJ/mol (19%) too high on average for four methylsiloxanes with H₃O⁺ and OH⁻, but 30 (30%) too low against six etch rates of silica. In our own tests, three new searches in place of the one, with an earlier and less thorough way of following them up, moved 102 barriers by 4 kJ/mol (6%) on average, 13 of them by over 10, and by at most 26. Converging and vibrating the structures again in a triple-zeta basis on every atom moved 21 smaller cases' barriers by 1.2 kJ/mol (1.4%) on average, and by at most 4. The forces leave out the grid's response. Adding it, on a finer grid, moved 34 structures' free energies by 0.3 kJ/mol on average (0.4% of a typical barrier), and by at most 3.", "separate_reactants": {"about": "The zero of every level is the cluster alone at 1 mol/L, and the etchant together with its waters at 1 mol/L, each in the continuum.", "cluster": {"centre": "Si2", "centre's_charge": 2.09, "centre's_neighbours": [{"atoms": "Si2–O3", "group": "OH, which leaves", "length_ang": 1.606, "bond_order": 0.8, "charge": -0.91, "hydrogen_bonds_accepted": 0}, {"atoms": "Si2–O1", "group": "OH", "length_ang": 1.606, "bond_order": 0.8, "charge": -0.91, "hydrogen_bonds_accepted": 0, "angle_from_the_leaving_atom": 106}, {"atoms": "Si2–F4", "group": "F", "length_ang": 1.599, "bond_order": 0.64, "charge": -0.58, "hydrogen_bonds_accepted": 0, "angle_from_the_leaving_atom": 112}, {"atoms": "Si2–F5", "group": "F", "length_ang": 1.599, "bond_order": 0.64, "charge": -0.58, "hydrogen_bonds_accepted": 0, "angle_from_the_leaving_atom": 112}], "highest_filled_eV": -12.436, "lowest_empty_eV": 0.574}, "etchant_with_its_waters": {"molecules": "HF₂⁻ + HF + 3 H₂O", "highest_filled_eV": -11.493}}, "mechanism": "associative: the centre takes a new group, and the bond breaks afterwards", "lowest_path_found": [{"point": "the reactants' complex", "molecules": "SiH₂O₂F₂ + HF₂⁻ + HF + 3 H₂O", "free_energy_at_25_C_kJ_per_mol": {"ωB97M-V": 6.5, "PBE0-D3(BJ)": 2.0, "r²SCAN-D4": -4.2, "LC-ωPBE-D3(BJ)": 11.1, "CCSD(T)": 9.7, "ωB97M-V in C-PCM": 9.5}, "energy_without_thermal_terms_by_ωB97M-V_kJ_per_mol": -60.9, "centre": "Si2", "centre's_charge": 2.06, "centre's_neighbours": [{"atoms": "Si2–O5", "group": "OH, which leaves", "length_ang": 1.609, "bond_order": 0.8, "charge": -0.92, "hydrogen_bonds_accepted": 1}, {"atoms": "Si2–O1", "group": "OH", "length_ang": 1.602, "bond_order": 0.83, "charge": -0.94, "hydrogen_bonds_accepted": 0, "angle_from_the_leaving_atom": 117}, {"atoms": "Si2–F3", "group": "F", "length_ang": 1.603, "bond_order": 0.63, "charge": -0.58, "hydrogen_bonds_accepted": 0, "angle_from_the_leaving_atom": 106}, {"atoms": "Si2–F4", "group": "F", "length_ang": 1.602, "bond_order": 0.63, "charge": -0.58, "hydrogen_bonds_accepted": 0, "angle_from_the_leaving_atom": 111}]}, {"point": "saddle 1", "what": "Between the two ends of its descents, Si2–F7 forms and H19 moves from O10 to F6.", "unstable_mode_per_cm": "98i", "that_mode_mostly_changes": ["Si2–F7"], "free_energy_at_25_C_kJ_per_mol": {"ωB97M-V": 27.5, "PBE0-D3(BJ)": 27.8, "r²SCAN-D4": 15.3, "LC-ωPBE-D3(BJ)": 33.1, "CCSD(T)": 34.0, "ωB97M-V in C-PCM": 33.9}, "energy_without_thermal_terms_by_ωB97M-V_kJ_per_mol": -33.9, "centre": "Si2", "centre's_charge": 2.04, "centre's_neighbours": [{"atoms": "Si2–O5", "group": "OH, which leaves", "length_ang": 1.623, "bond_order": 0.77, "charge": -0.93, "hydrogen_bonds_accepted": 0}, {"atoms": "Si2–O1", "group": "OH", "length_ang": 1.606, "bond_order": 0.81, "charge": -0.93, "hydrogen_bonds_accepted": 0, "angle_from_the_leaving_atom": 121}, {"atoms": "Si2–F3", "group": "F", "length_ang": 1.613, "bond_order": 0.6, "charge": -0.6, "hydrogen_bonds_accepted": 0, "angle_from_the_leaving_atom": 102}, {"atoms": "Si2–F4", "group": "F", "length_ang": 1.605, "bond_order": 0.62, "charge": -0.58, "hydrogen_bonds_accepted": 0, "angle_from_the_leaving_atom": 113}, {"atoms": "Si2–F7", "group": "F", "length_ang": 2.571, "bond_order": 0.1, "charge": -0.67, "hydrogen_bonds_accepted": 2, "angle_from_the_leaving_atom": 71}], "other_changing_bonds": [{"atoms": "F6–H19", "length_ang": 1.071, "bond_order": 0.48}, {"atoms": "O10–H19", "length_ang": 1.301, "bond_order": 0.34}]}, {"point": "intermediate 1", "what": "an adduct", "molecules": "SiH₂O₂F₃⁻ + 2 HF + 3 H₂O", "free_energy_at_25_C_kJ_per_mol": {"ωB97M-V": -9.2, "PBE0-D3(BJ)": -7.3, "r²SCAN-D4": -17.1, "LC-ωPBE-D3(BJ)": -3.0, "CCSD(T)": -5.7, "ωB97M-V in C-PCM": -4.5}, "energy_without_thermal_terms_by_ωB97M-V_kJ_per_mol": -85.2, "centre": "Si2", "centre's_charge": 2.01, "centre's_neighbours": [{"atoms": "Si2–O5", "group": "OH, which leaves", "length_ang": 1.676, "bond_order": 0.68, "charge": -0.88, "hydrogen_bonds_accepted": 1}, {"atoms": "Si2–O1", "group": "OH", "length_ang": 1.676, "bond_order": 0.68, "charge": -0.88, "hydrogen_bonds_accepted": 1, "angle_from_the_leaving_atom": 122}, {"atoms": "Si2–F3", "group": "F", "length_ang": 1.708, "bond_order": 0.51, "charge": -0.65, "hydrogen_bonds_accepted": 0, "angle_from_the_leaving_atom": 92}, {"atoms": "Si2–F4", "group": "F", "length_ang": 1.703, "bond_order": 0.49, "charge": -0.62, "hydrogen_bonds_accepted": 1, "angle_from_the_leaving_atom": 89}, {"atoms": "Si2–F7", "group": "F", "length_ang": 1.64, "bond_order": 0.59, "charge": -0.6, "hydrogen_bonds_accepted": 0, "angle_from_the_leaving_atom": 119}]}, {"point": "saddle 2", "what": "Between the two ends of its descents, H13 moves from O11 to O5.", "unstable_mode_per_cm": "497i", "that_mode_mostly_changes": ["O5–H13", "O11–H13"], "free_energy_at_25_C_kJ_per_mol": {"ωB97M-V": 9.2, "PBE0-D3(BJ)": 12.7, "r²SCAN-D4": 0.6, "LC-ωPBE-D3(BJ)": 13.4, "CCSD(T)": 12.9, "ωB97M-V in C-PCM": 23.6}, "energy_without_thermal_terms_by_ωB97M-V_kJ_per_mol": -54.9, "centre": "Si2", "centre's_charge": 2.01, "centre's_neighbours": [{"atoms": "Si2–O5", "group": "OH, which leaves", "length_ang": 1.697, "bond_order": 0.61, "charge": -0.8, "hydrogen_bonds_accepted": 1}, {"atoms": "Si2–O1", "group": "OH", "length_ang": 1.659, "bond_order": 0.73, "charge": -0.92, "hydrogen_bonds_accepted": 0, "angle_from_the_leaving_atom": 124}, {"atoms": "Si2–F3", "group": "F", "length_ang": 1.701, "bond_order": 0.51, "charge": -0.65, "hydrogen_bonds_accepted": 0, "angle_from_the_leaving_atom": 89}, {"atoms": "Si2–F4", "group": "F", "length_ang": 1.683, "bond_order": 0.51, "charge": -0.65, "hydrogen_bonds_accepted": 0, "angle_from_the_leaving_atom": 89}, {"atoms": "Si2–F6", "group": "F", "length_ang": 1.65, "bond_order": 0.57, "charge": -0.59, "hydrogen_bonds_accepted": 1, "angle_from_the_leaving_atom": 116}], "other_changing_bonds": [{"atoms": "O5–H13", "length_ang": 1.215, "bond_order": 0.4}, {"atoms": "O11–H13", "length_ang": 1.197, "bond_order": 0.43}]}, {"point": "intermediate 2", "what": "an adduct", "molecules": "SiH₃O₂F₃ + HF₂⁻ + 3 H₂O", "free_energy_at_25_C_kJ_per_mol": {"ωB97M-V": -2.0, "PBE0-D3(BJ)": 2.9, "r²SCAN-D4": -7.2, "LC-ωPBE-D3(BJ)": 4.6, "CCSD(T)": -0.5, "ωB97M-V in C-PCM": 4.0}, "energy_without_thermal_terms_by_ωB97M-V_kJ_per_mol": -74.3, "centre": "Si2", "centre's_charge": 2.03, "centre's_neighbours": [{"atoms": "Si2–O5", "group": "OH₂, which leaves", "length_ang": 1.855, "bond_order": 0.44, "charge": -0.73, "hydrogen_bonds_accepted": 0}, {"atoms": "Si2–O1", "group": "OH", "length_ang": 1.633, "bond_order": 0.77, "charge": -0.94, "hydrogen_bonds_accepted": 0, "angle_from_the_leaving_atom": 95}, {"atoms": "Si2–F3", "group": "F", "length_ang": 1.634, "bond_order": 0.59, "charge": -0.61, "hydrogen_bonds_accepted": 0, "angle_from_the_leaving_atom": 85}, {"atoms": "Si2–F4", "group": "F", "length_ang": 1.673, "bond_order": 0.54, "charge": -0.64, "hydrogen_bonds_accepted": 0, "angle_from_the_leaving_atom": 172}, {"atoms": "Si2–F6", "group": "F", "length_ang": 1.634, "bond_order": 0.59, "charge": -0.61, "hydrogen_bonds_accepted": 0, "angle_from_the_leaving_atom": 85}]}, {"point": "saddle 3", "what": "Between the two ends of its descents, Si2–O5 breaks.", "unstable_mode_per_cm": "35i", "that_mode_mostly_changes": ["Si2–O5"], "free_energy_at_25_C_kJ_per_mol": {"ωB97M-V": 17.8, "PBE0-D3(BJ)": 23.9, "r²SCAN-D4": 13.9, "LC-ωPBE-D3(BJ)": 29.8, "CCSD(T)": 16.0, "ωB97M-V in C-PCM": 24.1}, "energy_without_thermal_terms_by_ωB97M-V_kJ_per_mol": -48.0, "centre": "Si2", "centre's_charge": 2.11, "centre's_neighbours": [{"atoms": "Si2–O5", "group": "OH₂, which leaves", "length_ang": 3.059, "bond_order": 0.05, "charge": -0.84, "hydrogen_bonds_accepted": 0}, {"atoms": "Si2–O1", "group": "OH", "length_ang": 1.58, "bond_order": 0.87, "charge": -0.94, "hydrogen_bonds_accepted": 0, "angle_from_the_leaving_atom": 81}, {"atoms": "Si2–F3", "group": "F", "length_ang": 1.59, "bond_order": 0.65, "charge": -0.57, "hydrogen_bonds_accepted": 0, "angle_from_the_leaving_atom": 71}, {"atoms": "Si2–F4", "group": "F", "length_ang": 1.6, "bond_order": 0.64, "charge": -0.58, "hydrogen_bonds_accepted": 0, "angle_from_the_leaving_atom": 170}, {"atoms": "Si2–F6", "group": "F", "length_ang": 1.59, "bond_order": 0.65, "charge": -0.57, "hydrogen_bonds_accepted": 0, "angle_from_the_leaving_atom": 72}]}, {"point": "the products' complex", "molecules": "SiH₂OF₅⁻ + 4 H₂O", "free_energy_at_25_C_kJ_per_mol": {"ωB97M-V": -62.3, "PBE0-D3(BJ)": -41.9, "r²SCAN-D4": -59.9, "LC-ωPBE-D3(BJ)": -46.4, "CCSD(T)": -61.9, "ωB97M-V in C-PCM": -51.5}, "energy_without_thermal_terms_by_ωB97M-V_kJ_per_mol": -143.3, "centre": "Si2", "centre's_charge": 2.01, "centre's_neighbours": [{"atoms": "Si2–O5", "group": "OH₂, which leaves", "length_ang": 3.98, "bond_order": 0, "charge": -0.79, "hydrogen_bonds_accepted": 1}, {"atoms": "Si2–O1", "group": "OH₂", "length_ang": 1.875, "bond_order": 0.42, "charge": -0.72, "hydrogen_bonds_accepted": 0}, {"atoms": "Si2–F3", "group": "F", "length_ang": 1.686, "bond_order": 0.52, "charge": -0.65, "hydrogen_bonds_accepted": 0}, {"atoms": "Si2–F4", "group": "F", "length_ang": 1.707, "bond_order": 0.49, "charge": -0.62, "hydrogen_bonds_accepted": 1}, {"atoms": "Si2–F6", "group": "F", "length_ang": 1.682, "bond_order": 0.53, "charge": -0.64, "hydrogen_bonds_accepted": 0}, {"atoms": "Si2–F7", "group": "F", "length_ang": 1.72, "bond_order": 0.48, "charge": -0.62, "hydrogen_bonds_accepted": 1}, {"atoms": "Si2–F8", "group": "F", "length_ang": 1.684, "bond_order": 0.52, "charge": -0.65, "hydrogen_bonds_accepted": 0}]}], "barrier": {"at_25_C_kJ_per_mol": {"ωB97M-V": 27.5, "PBE0-D3(BJ)": 31.2, "r²SCAN-D4": 31.0, "LC-ωPBE-D3(BJ)": 33.1, "CCSD(T)": 34.0, "ωB97M-V in C-PCM": 33.9}, "range_over_the_methods_kJ_per_mol": 6.5, "that_range_as_percent_of_ωB97M-V's_barrier": 24, "by_ωB97M-V_it_runs": "from the separate reactants to saddle 1", "its_parts_by_ωB97M-V_kJ_per_mol": {"energy_in_a_vacuum": -85.1, "the_continuum": 51.1, "zero_point_energy": 7.1, "thermal_enthalpy": -2.2, "minus_T_times_entropy": 56.6}, "the_same_rise_by_the_structures'_B3LYP-D4_kJ_per_mol": 26.8}, "rates": [{"celsius": 25, "barrier_by_ωB97M-V_kJ_per_mol": 27.5, "log10_of_the_rate_per_second_with_1_mol_per_L_of_etchant": {"ωB97M-V": 8.0, "PBE0-D3(BJ)": 7.3, "r²SCAN-D4": 7.4, "LC-ωPBE-D3(BJ)": 7.0, "CCSD(T)": 6.8, "ωB97M-V in C-PCM": 6.9}, "log10_of_the_dilute_rate_constant_from_the_separate_reactants_by_ωB97M-V_L_per_mol_s": 8.0}, {"celsius": 80, "barrier_by_ωB97M-V_kJ_per_mol": 38.3, "log10_of_the_rate_per_second_with_1_mol_per_L_of_etchant": {"ωB97M-V": 7.2, "PBE0-D3(BJ)": 7.2, "r²SCAN-D4": 8.5, "LC-ωPBE-D3(BJ)": 6.4, "CCSD(T)": 6.2, "ωB97M-V in C-PCM": 6.3}}], "another_path": {"mechanism": "associative: the centre takes a new group, and the bond breaks afterwards", "points": ["the reactants' complex", "saddle 1", "intermediate 1", "saddle 2", "intermediate 2", {"point": "saddle 4", "what": "Between the two ends of its descents, Si2–F8 forms and H15 moves from F8 to F7.", "unstable_mode_per_cm": "69i", "that_mode_mostly_changes": ["Si2–F8"], "free_energy_at_25_C_kJ_per_mol": {"ωB97M-V": 21.7, "PBE0-D3(BJ)": 33.1, "r²SCAN-D4": 16.0, "LC-ωPBE-D3(BJ)": 31.7, "CCSD(T)": 28.2, "ωB97M-V in C-PCM": 31.0}, "energy_without_thermal_terms_by_ωB97M-V_kJ_per_mol": -50.6, "centre": "Si2", "centre's_charge": 2.01, "centre's_neighbours": [{"atoms": "Si2–O5", "group": "OH₂, which leaves", "length_ang": 1.786, "bond_order": 0.5, "charge": -0.72, "hydrogen_bonds_accepted": 0}, {"atoms": "Si2–O1", "group": "OH", "length_ang": 1.662, "bond_order": 0.69, "charge": -0.94, "hydrogen_bonds_accepted": 0, "angle_from_the_leaving_atom": 103}, {"atoms": "Si2–F3", "group": "F", "length_ang": 1.66, "bond_order": 0.55, "charge": -0.63, "hydrogen_bonds_accepted": 0, "angle_from_the_leaving_atom": 86}, {"atoms": "Si2–F4", "group": "F", "length_ang": 1.656, "bond_order": 0.57, "charge": -0.62, "hydrogen_bonds_accepted": 0, "angle_from_the_leaving_atom": 151}, {"atoms": "Si2–F6", "group": "F", "length_ang": 1.667, "bond_order": 0.54, "charge": -0.63, "hydrogen_bonds_accepted": 0, "angle_from_the_leaving_atom": 86}, {"atoms": "Si2–F8", "group": "F", "length_ang": 2.658, "bond_order": 0.09, "charge": -0.6, "hydrogen_bonds_accepted": 2, "angle_from_the_leaving_atom": 76}], "other_changing_bonds": [{"atoms": "F7–H15", "length_ang": 1.11, "bond_order": 0.44}, {"atoms": "F8–H15", "length_ang": 1.177, "bond_order": 0.38}]}, {"point": "intermediate 3", "what": "an adduct", "molecules": "SiH₃O₂F₄⁻ + HF + 3 H₂O", "free_energy_at_25_C_kJ_per_mol": {"ωB97M-V": -31.3, "PBE0-D3(BJ)": -15.6, "r²SCAN-D4": -32.9, "LC-ωPBE-D3(BJ)": -20.5, "CCSD(T)": -27.2, "ωB97M-V in C-PCM": -22.7}, "energy_without_thermal_terms_by_ωB97M-V_kJ_per_mol": -107.5, "note": "It's the same molecule as intermediate 5, but for its conformer and any protons away from the centre, with a like group named as the one that leaves. So no saddle need be crossed between them.", "centre": "Si2", "centre's_charge": 1.99, "centre's_neighbours": [{"atoms": "Si2–O5", "group": "OH₂, which leaves", "length_ang": 1.896, "bond_order": 0.4, "charge": -0.72, "hydrogen_bonds_accepted": 0}, {"atoms": "Si2–O1", "group": "OH", "length_ang": 1.774, "bond_order": 0.51, "charge": -0.81, "hydrogen_bonds_accepted": 1, "angle_from_the_leaving_atom": 88}, {"atoms": "Si2–F3", "group": "F", "length_ang": 1.685, "bond_order": 0.53, "charge": -0.64, "hydrogen_bonds_accepted": 0, "angle_from_the_leaving_atom": 86}, {"atoms": "Si2–F4", "group": "F", "length_ang": 1.684, "bond_order": 0.53, "charge": -0.64, "hydrogen_bonds_accepted": 0, "angle_from_the_leaving_atom": 179}, {"atoms": "Si2–F7", "group": "F", "length_ang": 1.709, "bond_order": 0.48, "charge": -0.62, "hydrogen_bonds_accepted": 1, "angle_from_the_leaving_atom": 88}, {"atoms": "Si2–F8", "group": "F", "length_ang": 1.689, "bond_order": 0.52, "charge": -0.65, "hydrogen_bonds_accepted": 0, "angle_from_the_leaving_atom": 88}]}, {"point": "saddle 5", "what": "Between the two ends of its descents, H16 moves from O10 to O1 and H19 moves from F6 to O10.", "unstable_mode_per_cm": "604i", "that_mode_mostly_changes": ["O10–H16", "O1–H16"], "free_energy_at_25_C_kJ_per_mol": {"ωB97M-V": -11.7, "PBE0-D3(BJ)": -2.2, "r²SCAN-D4": -20.3, "LC-ωPBE-D3(BJ)": -6.1, "CCSD(T)": -3.3, "ωB97M-V in C-PCM": -1.7}, "energy_without_thermal_terms_by_ωB97M-V_kJ_per_mol": -86.8, "centre": "Si2", "centre's_charge": 1.99, "centre's_neighbours": [{"atoms": "Si2–O5", "group": "OH₂, which leaves", "length_ang": 1.855, "bond_order": 0.42, "charge": -0.72, "hydrogen_bonds_accepted": 0}, {"atoms": "Si2–O1", "group": "OH₂", "length_ang": 1.822, "bond_order": 0.47, "charge": -0.79, "hydrogen_bonds_accepted": 0, "angle_from_the_leaving_atom": 87}, {"atoms": "Si2–F3", "group": "F", "length_ang": 1.685, "bond_order": 0.53, "charge": -0.64, "hydrogen_bonds_accepted": 0, "angle_from_the_leaving_atom": 177}, {"atoms": "Si2–F4", "group": "F", "length_ang": 1.688, "bond_order": 0.53, "charge": -0.65, "hydrogen_bonds_accepted": 0, "angle_from_the_leaving_atom": 90}, {"atoms": "Si2–F7", "group": "F", "length_ang": 1.693, "bond_order": 0.51, "charge": -0.65, "hydrogen_bonds_accepted": 0, "angle_from_the_leaving_atom": 87}, {"atoms": "Si2–F8", "group": "F", "length_ang": 1.687, "bond_order": 0.51, "charge": -0.65, "hydrogen_bonds_accepted": 0, "angle_from_the_leaving_atom": 87}], "other_changing_bonds": [{"atoms": "O1–H16", "length_ang": 1.206, "bond_order": 0.42}, {"atoms": "F6–H19", "length_ang": 1.393, "bond_order": 0.22}, {"atoms": "O10–H16", "length_ang": 1.21, "bond_order": 0.42}, {"atoms": "O10–H19", "length_ang": 1.048, "bond_order": 0.62}]}, {"point": "intermediate 4", "what": "an adduct", "molecules": "SiH₄O₂F₄ + F⁻ + 3 H₂O", "free_energy_at_25_C_kJ_per_mol": {"ωB97M-V": -30.8, "PBE0-D3(BJ)": -17.3, "r²SCAN-D4": -35.0, "LC-ωPBE-D3(BJ)": -21.2, "CCSD(T)": -26.3, "ωB97M-V in C-PCM": -22.6}, "energy_without_thermal_terms_by_ωB97M-V_kJ_per_mol": -115.6, "centre": "Si2", "centre's_charge": 2.0, "centre's_neighbours": [{"atoms": "Si2–O5", "group": "OH₂, which leaves", "length_ang": 1.855, "bond_order": 0.43, "charge": -0.72, "hydrogen_bonds_accepted": 0}, {"atoms": "Si2–O1", "group": "OH₂", "length_ang": 1.878, "bond_order": 0.41, "charge": -0.72, "hydrogen_bonds_accepted": 0, "angle_from_the_leaving_atom": 89}, {"atoms": "Si2–F3", "group": "F", "length_ang": 1.675, "bond_order": 0.54, "charge": -0.64, "hydrogen_bonds_accepted": 0, "angle_from_the_leaving_atom": 90}, {"atoms": "Si2–F4", "group": "F", "length_ang": 1.677, "bond_order": 0.54, "charge": -0.64, "hydrogen_bonds_accepted": 0, "angle_from_the_leaving_atom": 178}, {"atoms": "Si2–F7", "group": "F", "length_ang": 1.681, "bond_order": 0.52, "charge": -0.65, "hydrogen_bonds_accepted": 0, "angle_from_the_leaving_atom": 87}, {"atoms": "Si2–F8", "group": "F", "length_ang": 1.674, "bond_order": 0.52, "charge": -0.64, "hydrogen_bonds_accepted": 0, "angle_from_the_leaving_atom": 88}]}, {"point": "saddle 6", "what": "Between the two ends of its descents, Si2–O5 breaks and H12 moves from O1 to F6.", "unstable_mode_per_cm": "77i", "that_mode_mostly_changes": ["Si2–O5"], "free_energy_at_25_C_kJ_per_mol": {"ωB97M-V": -11.5, "PBE0-D3(BJ)": 1.5, "r²SCAN-D4": -11.7, "LC-ωPBE-D3(BJ)": 1.4, "CCSD(T)": -11.6, "ωB97M-V in C-PCM": -9.0}, "energy_without_thermal_terms_by_ωB97M-V_kJ_per_mol": -79.1, "centre": "Si2", "centre's_charge": 2.04, "centre's_neighbours": [{"atoms": "Si2–O5", "group": "OH₂, which leaves", "length_ang": 2.921, "bond_order": 0.06, "charge": -0.75, "hydrogen_bonds_accepted": 1}, {"atoms": "Si2–O1", "group": "OH", "length_ang": 1.695, "bond_order": 0.63, "charge": -0.83, "hydrogen_bonds_accepted": 1, "angle_from_the_leaving_atom": 75}, {"atoms": "Si2–F3", "group": "F", "length_ang": 1.68, "bond_order": 0.53, "charge": -0.64, "hydrogen_bonds_accepted": 0, "angle_from_the_leaving_atom": 84}, {"atoms": "Si2–F4", "group": "F", "length_ang": 1.677, "bond_order": 0.53, "charge": -0.64, "hydrogen_bonds_accepted": 0, "angle_from_the_leaving_atom": 86}, {"atoms": "Si2–F7", "group": "F", "length_ang": 1.636, "bond_order": 0.58, "charge": -0.61, "hydrogen_bonds_accepted": 0, "angle_from_the_leaving_atom": 177}, {"atoms": "Si2–F8", "group": "F", "length_ang": 1.654, "bond_order": 0.58, "charge": -0.61, "hydrogen_bonds_accepted": 0, "angle_from_the_leaving_atom": 72}], "other_changing_bonds": [{"atoms": "O1–H12", "length_ang": 1.334, "bond_order": 0.3}, {"atoms": "F6–H12", "length_ang": 1.047, "bond_order": 0.51}]}, "the products' complex"], "barrier_at_25_C_kJ_per_mol": {"ωB97M-V": 30.9, "PBE0-D3(BJ)": 40.5, "r²SCAN-D4": 33.1, "LC-ωPBE-D3(BJ)": 34.8, "CCSD(T)": 34.0, "ωB97M-V in C-PCM": 35.5}}, "other_minima": [{"point": "intermediate 5", "what": "an adduct", "molecules": "SiH₃O₂F₄⁻ + HF + 3 H₂O", "free_energy_at_25_C_kJ_per_mol": {"ωB97M-V": -28.1, "PBE0-D3(BJ)": -13.4, "r²SCAN-D4": -29.8, "LC-ωPBE-D3(BJ)": -17.8, "CCSD(T)": -24.5, "ωB97M-V in C-PCM": -21.1}, "energy_without_thermal_terms_by_ωB97M-V_kJ_per_mol": -102.3, "note": "It's the same molecule as intermediate 3, but for its conformer and any protons away from the centre, with a like group named as the one that leaves. So no saddle need be crossed between them.", "centre": "Si2", "centre's_charge": 1.99, "centre's_neighbours": [{"atoms": "Si2–O5", "group": "OH, which leaves", "length_ang": 1.783, "bond_order": 0.51, "charge": -0.81, "hydrogen_bonds_accepted": 1}, {"atoms": "Si2–O1", "group": "OH₂", "length_ang": 1.875, "bond_order": 0.42, "charge": -0.72, "hydrogen_bonds_accepted": 0, "angle_from_the_leaving_atom": 90}, {"atoms": "Si2–F3", "group": "F", "length_ang": 1.719, "bond_order": 0.48, "charge": -0.62, "hydrogen_bonds_accepted": 1, "angle_from_the_leaving_atom": 88}, {"atoms": "Si2–F4", "group": "F", "length_ang": 1.686, "bond_order": 0.53, "charge": -0.65, "hydrogen_bonds_accepted": 0, "angle_from_the_leaving_atom": 93}, {"atoms": "Si2–F7", "group": "F", "length_ang": 1.68, "bond_order": 0.52, "charge": -0.65, "hydrogen_bonds_accepted": 0, "angle_from_the_leaving_atom": 88}, {"atoms": "Si2–F8", "group": "F", "length_ang": 1.685, "bond_order": 0.53, "charge": -0.64, "hydrogen_bonds_accepted": 0, "angle_from_the_leaving_atom": 175}]}], "net_reaction": {"about": "That bond's reaction with the neutral reagent, between separate molecules in the continuum with no explicit water, each at 1 mol/L but for water, which is pure. Against eight measured equilibria, ωB97M-V's net reactions are 28 kJ/mol (109%) too favourable for the four in which HF replaces a borate's OH, and 6 (47%) off on average for the rest. Against the NBS tables (Wagman et al., J. Phys. Chem. Ref. Data 11, Suppl. 2, 1982), ωB97M-V in SMD hydrates a lone HF 14 kJ/mol (43%) too weakly, and a water 4 kJ/mol (16%) too strongly, which by itself makes the side with HF too high.", "smiles": "F + O[Si](O)(F)F >> O + O[Si](F)(F)F", "free_energy_at_25_C_kJ_per_mol": {"ωB97M-V": -19.9, "PBE0-D3(BJ)": -18.9, "r²SCAN-D4": -22.8, "LC-ωPBE-D3(BJ)": -18.0, "CCSD(T)": -22.4, "ωB97M-V in C-PCM": -17.2}, "energy_without_thermal_terms_by_ωB97M-V_kJ_per_mol": -29.2}, "other_saddles_or_held_points": {"about": "These are the structures' own B3LYP-D4 energies, with no thermal terms, above the reactants' complex. None is on the paths above.", "list": [{"between": ["intermediate 5", "intermediate 4"], "is_a_saddle": true, "energy_kJ_per_mol": -4.9, "changing_bonds_ang": ["O–H 1.27", "O–H 1.16"]}, {"between": ["the products' complex", "intermediate 5"], "is_a_saddle": true, "energy_kJ_per_mol": 7.2, "changing_bonds_ang": ["Si–O 2.74", "F–H 1.04", "O–H 1.35"]}, {"between": ["the products' complex", "intermediate 3"], "is_a_saddle": true, "energy_kJ_per_mol": 7.7, "changing_bonds_ang": ["Si–O 2.83", "F–H 1.06", "O–H 1.32"]}, {"between": ["intermediate 5", "intermediate 1"], "is_a_saddle": true, "energy_kJ_per_mol": 33.4, "changing_bonds_ang": ["O–H 1.33", "Si–F 2.41", "F–H 1.05", "F–H 1.07", "O–H 1.30"]}]}, "starts_in_the_search": 8642, "series": ["Si–OH, with OH or F on the centre, in which what changes is the number of F groups on the centre", "Si(OH)F₂–OH with each etchant"], "structures_ang": {"the separate cluster": ["O 0.055 1.149 -0.983", "Si -0.096 0.006 0.135", "O 0.892 -1.186 -0.295", "F 0.244 0.556 1.598", "F -1.608 -0.497 0.266", "H -0.466 1.967 -0.954", "H 0.980 -1.995 0.233"], "the reactants' complex": ["O 1.140 1.128 1.913", "Si 0.123 2.109 1.159", "F 0.883 3.121 0.176", "F -0.505 3.060 2.285", "O -1.024 1.414 0.269", "F 2.017 -0.837 0.552", "F 2.393 0.063 -1.550", "F -0.960 -1.843 -2.356", "O -2.131 -0.749 1.125", "O -0.177 -2.401 0.279", "O -0.194 0.439 -2.225", "H 1.510 0.332 1.419", "H -2.216 -0.777 2.091", "H -0.399 -2.343 -0.672", "H -1.495 0.584 0.633", "H 2.248 -0.355 -0.600", "H -1.427 -1.418 0.897", "H -0.649 -0.864 -2.312", "H 0.645 -1.867 0.377", "H 0.776 0.371 -2.059", "H -0.558 0.833 -1.400"], "saddle 1": ["O -0.755 0.628 -2.319", "Si 0.423 -0.368 -2.767", "F 0.303 -0.359 -4.375", "F 0.107 -1.902 -2.413", "O 1.984 0.021 -2.552", "F -2.096 1.015 -0.092", "F 0.959 -0.406 -0.252", "F -1.123 -1.081 3.045", "O -0.429 -2.060 0.993", "O -1.144 1.417 2.043", "O 1.397 1.612 1.292", "H -1.111 0.706 -1.401", "H 2.185 -0.004 -1.595", "H 1.285 0.852 0.650", "H -0.800 -1.542 2.145", "H 0.110 -2.854 1.136", "H 0.158 -1.399 0.479", "H -1.166 0.556 2.523", "H -1.675 1.196 0.877", "H -0.174 1.578 1.843", "H 1.561 2.392 0.741"], "intermediate 1": ["O 0.317 -1.837 1.203", "Si -0.573 -2.111 -0.190", "F -1.798 -2.908 0.693", "F 0.652 -1.347 -1.093", "O -1.670 -0.994 -0.788", "F 0.413 2.553 -2.021", "F -0.306 -3.489 -1.036", "F -0.478 2.053 1.848", "O 1.393 0.613 1.648", "O 2.279 0.851 -0.887", "O -1.366 1.706 -0.663", "H 1.030 -0.307 1.545", "H -2.579 -1.140 -0.483", "H 0.377 1.403 1.774", "H -1.111 1.867 0.276", "H 1.737 1.541 -1.324", "H 1.802 0.805 0.758", "H -0.370 2.178 -1.443", "H 1.792 0.024 -1.077", "H -1.445 0.720 -0.748", "H -0.097 -2.183 2.009"], "saddle 2": ["O 3.315 -0.410 1.722", "Si 1.719 -0.250 1.298", "F 1.778 1.444 1.435", "F 1.590 -1.919 1.120", "O 1.178 -0.080 -0.302", "F 0.552 -0.286 2.464", "F -1.860 0.390 -2.074", "F -3.208 0.510 -0.179", "O 0.180 2.039 -1.467", "O -2.161 -1.092 1.847", "O -0.287 -1.519 -1.553", "H 3.757 0.429 1.917", "H 0.500 -0.879 -0.917", "H 0.912 0.828 -0.647", "H -2.624 0.463 -1.029", "H -0.132 2.750 -0.887", "H -0.633 1.546 -1.736", "H -1.264 -0.774 2.048", "H -2.489 -0.499 1.142", "H -0.963 -0.823 -1.852", "H 0.141 -1.868 -2.352"], "intermediate 2": ["O 0.278 -1.066 2.117", "Si 1.782 -0.527 1.782", "F 2.233 0.967 2.268", "F 2.440 -1.197 3.167", "O 1.291 0.305 0.199", "F 2.777 -1.424 0.847", "F -1.315 0.332 -2.991", "F -2.299 1.163 -1.082", "O -0.377 2.282 0.329", "O -1.931 -0.913 0.583", "O 0.678 -1.117 -1.894", "H -0.470 -0.924 1.482", "H 1.041 -0.267 -0.600", "H 0.655 1.096 0.248", "H -1.786 0.732 -2.122", "H -0.050 3.079 -0.115", "H -1.137 1.962 -0.221", "H -2.089 -0.158 -0.032", "H -1.972 -1.703 0.024", "H 0.308 -1.977 -1.642", "H -0.057 -0.643 -2.349"], "saddle 3": ["O 0.266 -0.088 2.131", "Si 1.808 -0.410 2.251", "F 2.750 0.864 2.124", "F 2.125 -0.943 3.726", "O 1.733 0.620 -0.629", "F 2.356 -1.558 1.297", "F -1.480 0.063 -3.182", "F -2.293 0.822 -1.144", "O -0.380 2.443 -0.213", "O -1.357 -1.057 0.403", "O 0.345 -1.571 -1.793", "H -0.376 -0.464 1.434", "H 1.294 -0.140 -1.067", "H 1.012 1.272 -0.487", "H -1.862 0.419 -2.278", "H -0.505 2.499 0.747", "H -1.132 1.890 -0.532", "H -1.807 -0.350 -0.137", "H -2.059 -1.601 0.790", "H -0.209 -1.088 -2.438", "H -0.230 -1.622 -1.002"], "the products' complex": ["O 0.747 0.593 -0.836", "Si -1.086 0.958 -0.983", "F -0.722 2.139 -2.131", "F -0.863 2.103 0.264", "O -0.349 1.604 2.874", "F -2.733 1.283 -1.077", "F -1.368 -0.241 0.217", "F -1.150 -0.225 -2.180", "O 1.859 0.648 1.557", "O -0.474 -2.796 -0.028", "O 1.564 -1.815 -1.562", "H -0.883 -1.907 0.066", "H 2.575 1.298 1.632", "H 1.146 0.975 2.160", "H -0.904 0.899 3.240", "H 1.159 0.666 0.081", "H -0.709 1.774 1.977", "H 1.044 -0.298 -1.197", "H 0.853 -2.312 -1.084", "H -1.139 -3.330 -0.489", "H 1.433 -2.019 -2.500"], "saddle 4": ["O 3.119 -0.407 1.120", "Si 1.502 -0.028 1.184", "F 1.668 1.611 0.980", "F 1.177 0.207 2.791", "O 1.001 -0.063 -0.530", "F 0.847 -1.558 1.287", "F -1.551 2.538 0.092", "F -1.071 0.633 1.264", "O 0.308 2.107 -1.749", "O -2.480 -1.393 0.303", "O -0.508 -1.929 -1.456", "H 3.330 -1.345 1.226", "H 0.423 -0.824 -0.896", "H 0.770 0.800 -1.023", "H -1.323 1.619 0.672", "H -0.439 2.377 -1.159", "H -0.098 1.907 -2.606", "H -2.574 -2.066 0.993", "H -1.984 -0.649 0.728", "H -1.306 -1.822 -0.871", "H -0.811 -1.715 -2.352"], "intermediate 3": ["O -0.247 0.066 2.334", "Si -0.622 1.206 1.028", "F -0.855 2.210 -0.305", "F -2.052 1.718 1.753", "O 0.973 0.644 0.171", "F -0.213 -2.291 2.272", "F -1.435 -0.074 0.241", "F 0.282 2.394 1.818", "O 1.488 -1.962 0.206", "O 1.124 0.909 -2.470", "O -0.983 -0.826 -2.345", "H -0.248 -1.212 2.306", "H 1.178 -0.339 0.217", "H 1.121 -2.326 -0.615", "H 0.339 0.319 -2.594", "H 0.366 0.407 3.000", "H 0.881 -2.270 0.916", "H 1.039 0.876 -0.803", "H 0.859 1.768 -2.833", "H -1.776 -0.637 -2.870", "H -1.221 -0.579 -1.426"], "saddle 5": ["O 1.320 0.588 -0.884", "Si 0.779 -1.001 -1.592", "F 1.834 -0.767 -2.884", "F 0.233 -2.481 -2.194", "O -0.348 -1.175 -0.129", "F 0.439 1.480 2.715", "F -0.493 -0.209 -2.381", "F 1.949 -1.792 -0.669", "O 0.579 -1.021 2.272", "O -0.148 2.008 0.407", "O -2.456 0.516 0.000", "H 1.813 1.130 -1.518", "H 0.058 -1.132 0.809", "H 0.565 -0.036 2.497", "H -3.084 0.392 0.729", "H 0.580 1.305 -0.257", "H 1.509 -1.288 2.322", "H -1.166 -0.613 -0.128", "H 0.090 1.816 1.409", "H -1.052 1.643 0.272", "H -3.001 0.635 -0.795"], "intermediate 4": ["O 1.340 0.877 0.368", "Si 1.794 -0.913 0.708", "F 2.154 -2.522 1.009", "F 3.312 -0.398 1.201", "O 0.104 -1.413 0.129", "F -0.839 1.773 0.950", "F 2.275 -1.010 -0.899", "F 1.128 -0.685 2.227", "O -1.954 -0.521 1.500", "O -1.889 1.657 -1.457", "O -0.711 -0.656 -2.229", "H 0.395 1.263 0.637", "H -0.155 -1.146 -0.814", "H -1.933 -0.710 2.450", "H 0.017 -0.462 -2.839", "H -1.127 0.224 -2.027", "H -1.627 0.413 1.405", "H -0.673 -1.159 0.720", "H -1.627 2.449 -1.950", "H -1.509 1.776 -0.547", "H 1.525 1.161 -0.542"], "saddle 6": ["O -0.004 0.219 -1.414", "Si 1.504 0.956 -1.178", "F 0.732 2.296 -0.519", "F 2.216 -0.511 -1.568", "O 0.849 -0.270 1.391", "F -0.488 -2.077 -1.813", "F 1.926 1.703 -2.570", "F 2.767 1.241 -0.149", "O 0.322 -2.870 0.672", "O -1.374 1.141 2.055", "O -2.286 1.281 -0.505", "H -0.255 -1.068 -1.659", "H 0.679 -1.224 1.194", "H -0.421 -3.256 1.160", "H -0.824 0.699 -1.115", "H -0.024 -2.706 -0.232", "H -2.050 1.280 0.459", "H -2.421 2.213 -0.733", "H -1.911 0.615 2.666", "H -0.561 0.598 1.888", "H 1.625 -0.259 1.970"], "intermediate 5": ["O 0.271 -0.588 0.505", "Si -1.281 -0.536 -0.547", "F -1.157 1.177 -0.576", "F -2.713 -0.475 -1.435", "O -0.276 -0.576 -2.019", "F 1.287 -2.214 -2.657", "F -1.266 -2.217 -0.553", "F -2.119 -0.464 0.913", "O 2.622 -1.247 -0.532", "O -1.348 2.841 1.554", "O 0.615 1.162 2.439", "H 1.164 -0.802 0.102", "H 0.039 0.293 -2.305", "H 3.045 -1.928 0.015", "H 0.394 0.086 1.242", "H 2.308 -1.718 -1.338", "H 0.370 0.786 3.298", "H -1.049 3.724 1.290", "H -0.073 1.848 2.246", "H -1.370 2.318 0.724", "H 0.538 -1.470 -2.366"]}, "run_times": ["search by a learned potential (OrbMol-v2) plus a model of solvation, 3 runs (14 to 21 atoms): 235 to 1,723 s each on 16 vCPUs (AMD EPYC).", "convergence of saddles, with the descents to their ends, by B3LYP-D4 in C-PCM water, in PySCF, 10 runs (21 atoms): 169 to 549 s each on 8 vCPUs (AMD EPYC, Intel Xeon).", "relaxation of the lowest candidates by B3LYP-D4 in C-PCM water, in PySCF, 9 runs (21 atoms): 39 to 300 s each on 8 vCPUs (AMD EPYC).", "vibrations by B3LYP-D4 in C-PCM water, in PySCF, 13 runs (21 atoms): 366 to 662 s each on 16 vCPUs (AMD EPYC, Intel Xeon).", "def2-TZVPD single points in PySCF, in four functionals in SMD water, and in ωB97M-V also in C-PCM and a vacuum, 20 runs (2 to 21 atoms): 11 to 2,282 s each on 4 vCPUs (AMD EPYC, Intel Xeon).", "search by a learned potential (OrbMol-v2) plus a model of solvation, 4 runs (2 to 7 atoms): 10 to 118 s each on 4 vCPUs (AMD EPYC).", "relaxation of the lowest candidates by B3LYP-D4 in C-PCM water, in PySCF, 9 runs (2 to 14 atoms): 12 to 152 s each on 4 vCPUs (AMD EPYC).", "vibrations by B3LYP-D4 in C-PCM water, in PySCF, 6 runs (2 to 14 atoms): 7 to 282 s each on 4 vCPUs (AMD EPYC)."]}